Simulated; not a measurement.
{"formula": "Ba2MgIr4Ge4", "space_group": "Cmcm", "property": "Bader charges", "method": {"name": "r²SCAN, with Bader's analysis of the density", "program": "our DFT code", "known_error": "In our tests on over 100 crystals, our DFT code's and VASP's mean charges of an element differed by 0.01 e in the median, and by about 0.3 e at most, in perchlorates, where our DFT code's match a calculation with all the electrons."}, "notes": ["Sites are numbered by element in the order of the structure's list, and are given only where an element's atoms differ by 0.05 e or more.", "A Bader charge is not an oxidation state: in a salt it's usually smaller, and in an alloy it also counts how the atoms share the space.", "Our own script averages the atoms' charges, and gives any maximum of the density on a bond between two like atoms of a non-metal or metalloid to those atoms.", "Electrons between the atoms, as in an electride, count as an atom's unless the density has a maximum there.", "The values leave out spin–orbit coupling."], "values": {"mean_charges_e": {"Ba": 1.27, "Mg": 1.54, "Ir": -1.17, "Ge": 0.15}, "charges_of_unlike_sites_e": {"Ir1": -1.23, "Ir2": -1.12}, "mean_basin_volumes_Å3": {"Ba": 25.6, "Mg": 7.4, "Ir": 24.9, "Ge": 18.0}}, "structure": {"cell": {"a": 11.129, "b": 7.135, "c": 11.596}, "sites": [["Ba", "8e", 0.2048, 0, 0], ["Mg", "4c", 0, 0.0183, 0.25], ["Ir", "8f", 0, 0.3223, 0.6299], ["Ir", "8g", 0.1274, 0.3676, 0.25], ["Ge", "8f", 0, 0.3345, 0.0772], ["Ge", "8g", 0.1854, 0.7063, 0.25]], "relaxed_in": "r²SCAN", "starting_structure": "a calculated one from the Materials Project"}, "ground_state": {"method": "r²SCAN", "program": "our DFT code", "energy_above_hull_meV_per_atom": 0, "magnetic_order": "none"}, "run_times": {"this_property": ["Our DFT code, r²SCAN single point with Bader charges (22 atoms, 180 k-points): 30 s on 16 vCPUs (AMD EPYC)."]}}